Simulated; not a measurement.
{"formula": "YScIrCu", "space_group": "F-43m", "property": "Mössbauer parameters", "of": {"nucleus": "193Ir"}, "method": {"name": "r²SCAN", "program": "dft", "known_error": "In our tests its isomer shifts missed 7 measured ones by 0.12 mm/s on average, of a range of 2.5, but none was in an alloy."}, "notes": ["The parameters are for atoms at rest. They are calculated with harder PAW data than usual. Velocities are for the γ ray of 73 keV.", "The isomer shift is against Ir metal, from the density at the nucleus by a straight line that is fitted to the measured shifts of 7 sites. So few sites make the known error itself unsure, and five of them are complex ions, which we calculated in salts of our own choice.", "The values leave out spin–orbit coupling."], "values": {"sites": {"Ir": {"isomer_shift_mm_per_s": 2.12, "quadrupole_splitting_mm_per_s": 0}}}, "structure": {"cell": {"a": 6.667}, "sites": [["Y", "4a", 0, 0, 0], ["Sc", "4b", 0.5, 0.5, 0.5], ["Ir", "4c", 0.25, 0.25, 0.25], ["Cu", "4d", 0.75, 0.75, 0.75]], "relaxed_in": "r²SCAN", "starting_structure": "a calculated one from the Alexandria database"}, "ground_state": {"method": "r²SCAN", "program": "dft", "energy_above_hull_meV_per_atom": 58, "magnetic_order": "none"}, "notes_on_the_results": {"notes": ["By Löwdin's projections, Ir's d orbitals hold 8.17 electrons. These counts move charge from anions to cations, so they compare only between sites with like neighbours, and to about 0.03 electron."]}, "run_times": {"this_property": ["r²SCAN single point with electric field gradients, 2 runs (4 atoms, 800 eV cutoff): 38 s (17×17×17 k-mesh) and 2.4 min (24×24×24 k-mesh) on 4 vCPUs (AMD EPYC).", "r²SCAN single point (4 atoms, 14×14×14 k-mesh): 14 s on 4 vCPUs (AMD EPYC).", "Together these used 13 vCPU-minutes."]}}